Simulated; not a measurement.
{"formula": "Y3Sc", "space_group": "Cmcm", "property": "electric field gradients and quadrupole couplings", "method": {"name": "r²SCAN", "program": "dft", "known_error": "In our tests on 74 crystals, none a known magnet or with a U, 83 quadrupole couplings lay typically 10% from the measured ones, but small ones can be far off, and in four salts with nearly degenerate d orbitals Fe's Mössbauer splittings were mostly 1.6 to 3 times too large."}, "notes": ["The gradients are for atoms at rest. Vzz is the tensor's principal value of largest size. A coupling is the size of eQVzz/h, for the isotope's tabulated quadrupole moment Q (Stone, IAEA, INDC(NDS)-0833, 2021). A site's number counts its element's sites in the structure's order.", "The gradients are those of the magnetic state, whose order, uneven filling of the orbitals or slight distortion can give a site a gradient or an asymmetry that the structure's symmetry forbids. Where it makes a site's atoms differ, the largest is given. An NQR line leaves out the hyperfine field of that order, which would split it.", "The remaining notes are on the crystal's structure and ground state.", "r²SCAN can give a metal moments that are too large, or that the real one lacks, and can choose the wrong order."], "caution": "Some of these results are doubtful; see the notes after them.", "values": {"sites": {"Y1": {"Vzz_1e21_V_per_m2": 1.74, "asymmetry": 0.49}, "Y2": {"Vzz_1e21_V_per_m2": -0.96, "asymmetry": 0.6}, "Sc": {"Vzz_1e21_V_per_m2": -0.1, "asymmetry": 0.33, "Vzz_axis": "along c", "isotope": "45Sc", "quadrupole_coupling_size_MHz": 0.521, "highest_NQR_line_MHz": 0.11}}}, "structure": {"cell": {"a": 7.124, "b": 12.324, "c": 5.735}, "sites": [["Y", "4c", 0, 0.083, 0.25], ["Y", "8g", 0.2465, 0.3357, 0.25], ["Sc", "4c", 0, 0.5806, 0.25]], "relaxed_in": "r²SCAN", "starting_structure": "a calculated one from the Alexandria database"}, "ground_state": {"method": "r²SCAN", "program": "dft", "energy_above_hull_meV_per_atom": 33, "magnetic_order": "ferromagnetic"}, "notes_on_the_results": {"notes": ["At Y1 and Y2, a coarser mesh of k-points may change the gradient by up to a quarter, or by 0.04 × 10²¹ V/m² where it is small.", "The remaining notes are on the crystal's structure and ground state.", "Another structure of this formula, one built by analogy with a form of Ho₃Sc, in space group P6_3/mmc, lies 10 meV per atom below the crystal."]}, "run_times": {"this_property": ["r²SCAN single point with electric field gradients, 2 runs (8 atoms, spin-polarised): 50 s (756 k-points) and 74 s (1,728 k-points) on 16 vCPUs (Intel Xeon)."]}}